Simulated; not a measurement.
{"formula": "La2Au3GaAl4", "space_group": "P-4m2", "property": "phonon-limited electrical resistivity", "method": {"name": "Harmonic phonons and their coupling to the electrons by linear response in PBEsol, with spin–orbit coupling, and then the Boltzmann equation, whose result our own script scales to the converged plasma energy", "program": "dft", "known_error": "In our tests on 16 heavy metals it gave 0.6 to 1.3 times the measured resistivities, and typically 0.85 times."}, "notes": ["Ga and Al are ordered here on sites with like surroundings, over which a real sample may mix them at random. The resistivity is the ordered model's. Scattering by disorder is left out, and can far outweigh the phonons', so the disordered alloy's may be many times higher.", "The mesh of phonons stands for a supercell 12 Å wide. The electrons' smearing of 0.4 eV, with which the phonons were calculated, can hide a weak charge-density wave. For the sums over the Fermi surface, the phonons and their coupling were interpolated onto a much denser mesh.", "The resistivity that is given without an axis is the inverse of the conductivity's mean over directions, the mean free path is a mean too, and the plasma energy a root mean square.", "In our tests on 19 superconductors, which were without spin–orbit coupling, λ in PBEsol missed the value inferred from experiment by a factor of 1.4 on average.", "It's in PBEsol since we don't run r²SCAN's linear response with spin–orbit coupling."], "caution": "Some of these results are doubtful; see the notes after them.", "values": {"resistivity_300K_microohm_cm": 23, "resistivity_by_axis_300K_microohm_cm": {"a": 18, "c": 56}, "resistivity_rise_300K_percent_per_K": 0.36, "resistivity_77K_microohm_cm": 4.4, "resistivity_of_8nm_wire_along_best_of_three_axes_300K_microohm_cm": 32, "current_weighted_mean_free_path_300K_nm": 7.0, "drude_lifetime_300K_fs": 11, "electronic_thermal_conductivity_by_wiedemann_franz_300K_W_per_m_K": 31, "plasma_energy_eV": 4.4, "plasma_energy_by_axis_eV": {"a": 5.0, "c": 2.9}, "root_mean_square_fermi_speed_1e6_m_per_s": 0.61, "states_of_both_spins_at_fermi_level_per_eV_per_atom": 0.4, "electron_phonon_coupling_lambda": 0.38, "transport_electron_phonon_coupling": 0.39, "phonon_energy_below_which_half_of_the_transport_coupling_lies_meV": 11, "phonon_energy_below_which_half_of_the_resistivity_at_77K_lies_meV": 9.3}, "structure": {"cell": {"a": 4.414, "c": 10.6}, "sites": [["La", "2g", 0, 0.5, 0.247], ["Au", "1a", 0, 0, 0], ["Au", "2g", 0, 0.5, 0.6283], ["Ga", "1b", 0.5, 0.5, 0], ["Al", "1c", 0.5, 0.5, 0.5], ["Al", "1d", 0, 0, 0.5], ["Al", "2g", 0, 0.5, 0.866]], "relaxed_in": "r²SCAN", "starting_structure": "a calculated one from the Alexandria database"}, "ground_state": {"method": "r²SCAN", "program": "dft", "energy_above_hull_meV_per_atom": 0, "magnetic_order": "none"}, "notes_on_the_results": {"notes": ["The values aren't for the structure given, but for the one to which it relaxes again in PBEsol without spin–orbit coupling, where its volume is 2.1% smaller.", "In μΩ cm, the resistivity is 1207 times the transport coupling, λ_tr, over the square of the plasma energy in eV, times 0.96 for how fully 300 K excites the phonons, and times 1.01 for the rest: the current favours the states that scatter least, and the bands change within kT of the Fermi level. The rise with temperature and the value at 77 K are by Ziman's formula, which at 77 K lay 10 to 80% above the full Boltzmann equation in our tests.", "The wire is a square one along a, the best of three directions at right angles, whose walls scatter every electron diffusely. Wires in other directions may differ: in our two tests on cubic metals, they gave up to 7% more in NiAl, and about twice as much in ReO₃.", "The mean free path isn't scaled to the converged plasma energy, and its convergence with the mesh for the Fermi surface wasn't checked. With an eighth of the points on the mesh for the Fermi surface, the resistivity comes out within 1%, and the wire's differs by under 1%. The full mesh's density of states is within 3% of the converged one. The phonons' own mesh wasn't refined. At q = (0, 0, 0.5), q = (0.5, 0, 0.5) and q = (0.5, 0.5, 0.5) in the reciprocal axes of the cell that is given, where a distortion would double the primitive cell, the phonons are merely interpolated, so an instability there could be missed."]}, "run_times": {"this_property": ["PBEsol single point, 2 runs (10 atoms): 8 s (75 k-points) and 26 s (432 k-points) on 4 vCPUs (Intel Xeon).", "PBEsol relaxation (10 atoms, 196 k-points, 6 steps): 26 s on 4 vCPUs (Intel Xeon).", "PBEsol+SOC DFPT electron–phonon coupling with its ground state, Boltzmann resistivity and Eliashberg equations (10 atoms, 216 k-points, 8-point q-mesh, 4,096-point fine k- and q-mesh): 2.5 h on 60 vCPUs (Intel Xeon).", "Together these used 151 vCPU-hours."]}}